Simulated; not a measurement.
{"formula": "C2H12FFeN6O8S2", "space_group": "C2/c", "property": "Bader charges", "method": {"name": "r²SCAN+rVV10, with Bader's analysis of the density", "program": "our DFT code", "known_error": "In our tests on over 100 crystals, our DFT code's and VASP's mean charges of an element differed by 0.01 e in the median, and by about 0.3 e at most, in perchlorates, where our DFT code's match a calculation with all the electrons."}, "notes": ["Sites are numbered by element in the order of the structure's list, and are given only where an element's atoms differ by 0.05 e or more.", "A Bader charge is not an oxidation state: in a salt it's usually smaller, and in an alloy it also counts how the atoms share the space.", "Our own script averages the atoms' charges, and gives any maximum of the density on a bond between two like atoms of a non-metal or metalloid to those atoms.", "The remaining notes are on the crystal's structure and ground state.", "Without a U, the gap in r²SCAN+rVV10 of a compound with moments on an open d shell can be several times too narrow.", "r²SCAN+rVV10 can choose the wrong magnetic order, or give one to a crystal that really has none."], "values": {"mean_charges_e": {"Fe": 2.01, "C": 1.86, "O": -1.4, "N": -1.32, "H": 0.5, "S": 4.08, "F": -0.73}, "charges_of_unlike_sites_e": {"O1": -1.38, "O2": -1.37, "O3": -1.42, "O4": -1.42}, "mean_basin_volumes_Å3": {"Fe": 7.4, "C": 4.1, "O": 15.7, "N": 16.9, "H": 2.8, "S": 3.5, "F": 14.7}}, "structure": {"cell": {"a": 10.88, "b": 15.784, "c": 7.032, "beta": 97.59}, "sites": [["Fe", "4a", 0, 0, 0], ["C", "8f", 0.0811, 0.3273, 0.0557], ["O", "8f", 0.123, 0.0873, 0.1152], ["O", "8f", 0.1334, 0.0813, 0.4611], ["O", "8f", 0.2077, 0.4879, 0.6971], ["O", "8f", 0.2199, 0.3347, 0.6834], ["N", "8f", 0.0187, 0.2563, 0.0059], ["N", "8f", 0.0341, 0.4015, 0.9929], ["N", "8f", 0.1896, 0.3247, 0.1666], ["H", "8f", 0.0452, 0.4036, 0.5992], ["H", "8f", 0.0673, 0.2611, 0.5666], ["H", "8f", 0.0522, 0.1988, 0.0507], ["H", "8f", 0.0873, 0.4538, 0.0197], ["H", "8f", 0.2223, 0.2688, 0.2244], ["H", "8f", 0.2325, 0.3798, 0.2086], ["S", "8f", 0.2114, 0.0856, 0.2998], ["F", "4e", 0, 0.9479, 0.25]], "relaxed_in": "r²SCAN+rVV10", "starting_structure": "a measured one from the Crystallography Open Database"}, "ground_state": {"method": "r²SCAN+rVV10", "program": "our DFT code", "energy_above_hull_meV_per_atom": 30, "magnetic_order": "antiferromagnetic"}, "run_times": {"this_property": ["Our DFT code, r²SCAN+rVV10 single point with Bader charges (64 atoms, 72 k-points, spin-polarised): 3.1 min on 16 vCPUs (AMD EPYC)."]}}